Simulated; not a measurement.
{"formula": "KRuO4", "space_group": "I4_1/a", "property": "magnetic ground state among collinear orders", "method": {"name": "r²SCAN", "program": "dft", "known_error": "On insulators without a U in our tests, it told rightly whether a magnet has a net moment or is an antiferromagnet in 124 of 135, missed measured ordered moments by 0.4 μB on average, and gave an order to 9 of 22 that really have none. Its competing phases and elements may have used one too. Put on one zero, their energies agreed within 0.13 meV per atom in nine of ten, but about one magnetic run in fifty ended in another state."}, "notes": ["The moments are spins alone, and a site's is that within a sphere whose radius is about 0.4 of its atom's shortest bond. That holds only a third to three quarters of a 4d or 5d ion's spin."], "caution": "Some of these results are doubtful; see the notes after them.", "values": {"magnetic_order": "antiferromagnetic", "kind_of_order_is_decided_in_this_method": true, "net_moment_μB_per_formula_unit": 0.0, "site_moments_μB": {"Ru": [0.37, -0.37], "O": [0.09, -0.09]}, "list_of_orders": [{"order": "the ground state's order (spins opposed in all of the Ru–Ru pairs at 4.24 Å and none at 5.64 Å)", "energy_meV_per_magnetic_atom": -6.6}, {"order": "spins opposed in 3/4 of the Ru–Ru pairs at 4.24 Å and half at 5.64 Å", "energy_meV_per_magnetic_atom": -4.3}, {"order": "spins opposed in half of the Ru–Ru pairs at 4.24 Å and all at 5.64 Å", "energy_meV_per_magnetic_atom": -2.2}, {"order": "spins opposed in half of the Ru–Ru pairs at 4.24 Å and none at 5.64 Å", "energy_meV_per_magnetic_atom": -2.1}, {"order": "parallel spins", "energy_meV_per_magnetic_atom": 0}]}, "structure": {"origin_choice": 2, "cell": {"a": 5.652, "c": 12.607}, "sites": [["K", "4a", 0, 0.25, 0.125], ["Ru", "4b", 0, 0.25, 0.625], ["O", "16f", 0.1227, 0.0248, 0.6991]], "relaxed_in": "r²SCAN", "starting_structure": "a measured one from the Crystallography Open Database"}, "measured": ["The measured magnetic order is antiferromagnetic, in a Néel pattern, at low temperature (quoted by Kelly et al., Physical Review Materials, 2022).", "The measured ordered moment of its Ru atoms is 0.57 μB, estimated from a single weak magnetic reflection, at 3.5 K, by neutron diffraction, on a powder (Marjerrison et al., Inorganic Chemistry, 2016).", "A real order can be non-collinear, or repeat over a longer distance than any of the few arrangements that are calculated.", "An ordered moment that is measured by neutrons includes the orbital part, and in an antiferromagnet is lowered by zero-point fluctuations of the spins, while a calculated one is the spin within a sphere."], "ground_state": {"method": "r²SCAN", "program": "dft", "energy_above_hull_meV_per_atom": 0}, "notes_on_the_results": {"notes": ["By their coarse meshes of k-points, the list's energies can be several meV off.", "Spins are opposed in all of the Ru–Ru pairs at 4.23 Å and in none at 5.65 Å. The spins form alternating (001) layers, 3.2 Å apart.", "This is the lowest state found from 11 collinear starts. The list's distances and energies, per Ru, are from rougher runs with fewer k-points, on the structure relaxed from parallel spins. With the two compared states relaxed and with the full k-points, this state lies 8.5 meV per Ru below parallel spins. The list leaves out further states, from −0.1 up.", "The starting structure's symmetry leaves electrons in a partly filled degenerate level, so strains that split it were tried too, and led to this state. Parallel spins weren't found with the same distortion, so the small difference between the two may hold more than a coupling of the spins.", "Without a U, the gap in r²SCAN of a compound with moments on an open d shell can be several times too narrow.", "The ground state leaves out spin–orbit coupling, which is strong on Ru, and can change or remove the moments, and with them the order and any gap."]}}